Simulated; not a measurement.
{"formula": "Dy2TiO5", "space_group": "Pnma", "property": "orbital make-up of the electronic states", "method": {"name": "r²SCAN, with Löwdin's projections of the states", "program": "our DFT code", "known_error": "In our tests on 61 crystals, our DFT code and VASP agreed within 0.05 eV on a centre and 1 point on a share nine times in ten, but another choice of orbitals often changes a share by 10 to 60% of itself, and typically moves a centre by 0.1 eV, or by 0.3 for an early metal's d and 0.7 for a metal's p."}, "notes": ["Our DFT code projects the states on free atoms' orbitals, made orthogonal by Löwdin's method, and our own script averages over energy, so counts and shares are approximate.", "A shell's centre is the mean energy of the middle 80% of its filled states, over all its element's atoms, and its marks are the means around their 10% and 90% points. Its count includes its share of the bonds, so a formally empty shell has one too.", "What a shell has below the lowest energy that is counted, as in the 2s bands of N, O and F, is left out, so its count can be short.", "Energies are from the valence-band top, and states are counted down to −12 eV. A shell may have gaps between its marks, so its centre is a mean and needn't be a level. Weight in a distant band can pull a mark far out, and the centre too.", "The shares of the highest filled and the lowest empty state are means over any states that are degenerate with them. Those within 0.3 eV can differ, since a flatter band nearby can outweigh that state.", "The rest of the states lies in shells that aren't named, such as most elements' outer s, or in no orbital, as between the atoms. Most metals' empty p shells aren't projected on, so their neighbours' counts and shares take in part of that weight.", "The d shell of Dy is wide enough to take in part of the neighbours' states, so its weight in the filled states can be too high.", "The remaining notes are on the crystal's structure and ground state.", "Dy is calculated as trivalent, with its 4f electrons held in the core, so their moment and levels are left out. Its PAW file is pslibrary's, regenerated with an added f projector that was set by agreement with VASP.", "The gap in r²SCAN is usually too narrow, but the 4f levels that are left out, above all Pr's and Tb's, can really lie inside a wide gap, and make the real one narrower still."], "caution": "The crystal's structure or ground state is in some doubt; see the notes after the results.", "values": {"filled_shells": {"Dy 5d": {"electrons_per_atom": 1.2, "centre_eV": -2.4, "lower_mark_eV": -3.7, "upper_mark_eV": -0.8}, "Ti 3d": {"electrons_per_atom": 2.0, "centre_eV": -2.98, "lower_mark_eV": -3.9, "upper_mark_eV": -1.4}, "O 2p": {"electrons_per_atom": 4.9, "centre_eV": -1.89, "lower_mark_eV": -3.6, "upper_mark_eV": -0.4}}, "shares_within_0.3_eV_of_the_valence_band_top_percent": {"O 2p": 94, "Dy 5d": 3, "Ti 3d": 1, "the rest": 2}, "shares_within_0.3_eV_of_the_conduction_band_bottom_percent": {"Ti 3d": 86, "O 2p": 9, "Dy 5d": 5, "the rest": 1}, "shares_of_the_highest_filled_state_percent": {"O 2p": 95, "Dy 5d": 3, "the rest": 1}, "shares_of_the_lowest_empty_state_percent": {"Ti 3d": 88, "Dy 5d": 6, "O 2p": 6}}, "structure": {"cell": {"a": 10.326, "b": 3.681, "c": 11.233}, "sites": [["Dy", "4c", 0.1159, 0.25, 0.2237], ["Dy", "4c", 0.1364, 0.25, 0.5559], ["Ti", "4c", 0.1734, 0.25, 0.8809], ["O", "4c", 0.006, 0.25, 0.846], ["O", "4c", 0.2242, 0.25, 0.043], ["O", "4c", 0.2557, 0.25, 0.7297], ["O", "4c", 0.264, 0.25, 0.3836], ["O", "4c", 0.4937, 0.25, 0.105]], "relaxed_in": "r²SCAN", "starting_structure": "a calculated one from the Materials Project"}, "ground_state": {"method": "r²SCAN", "program": "our DFT code", "energy_above_hull_meV_per_atom": 0, "magnetic_order_without_4f_moments": "none"}, "notes_on_the_results": {"notes": ["The remaining notes are on the crystal's structure and ground state.", "Learned potentials relaxed some other structures of this formula and put them higher, and DFT didn't calculate them, so one may still be lower."]}, "run_times": {"this_property": ["Our DFT code, r²SCAN single point with density of states (32 atoms, 63 k-points, 450-point k-mesh for the density of states): 2.9 min on 16 vCPUs (AMD EPYC)."]}}